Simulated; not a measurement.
{"fragment": "Rh(acac)(cod)", "formula": "RhC13H19O2", "covered_by": "CH3*, 4 in the cell, or 2.5 a nm²", "abbreviations": {"acac": "acetylacetonate, C5H7O2", "cod": "1,5-cyclooctadiene, C8H12"}, "face": "Rh(111)", "about": "Part of a network of reactions for the thermal atomic layer deposition of Rh on itself. The slab was cut from the crystal at rev-vdW-DF2's lattice (a = 3.811 Å), and is 6.6 Å thick, with its lowest 50% of atoms held. In rev-vdW-DF2's tests of this slab with Cl, CO and an adatom, a finer k-mesh than the energies' moved an energy of adsorption by up to 0.01 eV (0.6%), a wider cell (where the site was the same) by 0.04 eV (2.1%), and more held layers by 0.06 eV (3.0%), where the percentages are of those energies' mean size. The clean slab has no moment in rev-vdW-DF2, but r²SCAN+rVV10 has a magnetic state that is 3 meV an atom lower, which isn't used.", "method": "Plane-wave PAW DFT in our DFT code. rev-vdW-DF2 made the structures and vibrations, from starts that learned potentials proposed, and r²SCAN+rVV10, optB88-vdW and RPBE are single points on those structures. optB88-vdW is close kin to rev-vdW-DF2, so their agreement shows little. RPBE has no dispersion, so it binds large fragments too weakly, to the slab and to each other. A star marks what is adsorbed. Energies are electronic, with no zero-point energy unless they say so. PET-MAD ran with D3 dispersion. The slab is Rh100, with its lowest 50 atoms held, in a cell of 1.57 nm² by 27.5 Å, with a dipole correction. Its k-mesh is 2×2 shifted for structures and 3×3 for energies, which are extrapolated from a Gaussian smearing of 0.2 eV. Each energy had a search for lower electronic states. rev-vdW-DF2's also tested for a magnet, and the other methods have spin only where it found one. In a bond or a structure the slab's atoms are marked (s) and the layer's (l), and z is from the slab's highest atom under the layer alone. Atoms count as bonded within 1.22 times the sum of their covalent radii plus 0.1 Å, and hollows of different stacking aren't told apart. Wavenumbers are with the slab held still, so by the reduced mass the stretch of a bond to one of its atoms is too low, by up to about half where that atom is much the lighter. The layer is held still too, so the stretch of a heavy atom's bond to one of its light atoms can be several times too low. The layer's copies are spectators, and whatever the equation names is added to them. Every structure has that same count, which stay whole on the slab but are arranged anew, and its energy is taken against the layer alone, as its own search arranged it, which needn't be the lowest way. What is added can squeeze the spectators into the rest of a small cell, which can cost more than on a wide face at this coverage. Only a metal atom that is added, bare or in a complex, may bond to spectators, and not if one of its ligands is their like. Any other bond to one counts as another species, and so as another step. Whether such a layer would form, or last at a process's temperature, isn't tested here.", "the_layer_alone_in_rev-vdW-DF2": {"copies_by_their_bonds": {"C to 3 Rh": 4}}, "known_errors": ["Against 9 binding energies of H, O and small molecules on Ru, Rh and Ir, derived from measurements, the mean absolute error was 0.33 eV (29% of the mean size) in rev-vdW-DF2, 0.49 (43%) in r²SCAN+rVV10, 0.33 (29%) in optB88-vdW and 0.29 (25%) in RPBE. In rev-vdW-DF2, all of them were too strong. RPBE's error is mostly that of NH₃ and two alkanes, which it binds too weakly or not at all. In rev-vdW-DF2, 7 differences between them of over 0.2 eV (0.61 on average) were 25% off, and 100% had the right sign. So rev-vdW-DF2 missed our pass mark (0.2 eV and 25%, with differences under 50% off and 85% right in sign). Trends between faces are barely tested. No measured case had a halogen, a precursor or a large ligand, or was on Mo or a compound.", "In all 26 whole reactions that were checked against tabulated enthalpies (of metal halides, carbonyls and RuO₄), all four methods put the way from the gaseous precursor to the film too far uphill, by a mean 1.6 to 1.9 eV a molecule (47% to 57% of the mean size). Their spread doesn't show this error, and how it's shared among the steps is unknown.", "That check is of clean faces. Among spectators only two values were checked, water's binding among O on Ru and CO's barrier to burning among O on Rh (with 0.44 of a layer, against the measured 0.5), and the mean absolute error was 0.18 eV (20% of the mean size) in rev-vdW-DF2, 0.33 (37%) in r²SCAN+rVV10, 0.18 (21%) in optB88-vdW and 0.27 (30%) in RPBE. These are too few for a pass.", "A lower arrangement may exist. A fragment that is no step's reactant has seldom had such a start.", "Of 161 random states and tops on covered faces, a search twice as long from another seed found one lower by over 0.1 eV for 29 (18%), by 1.12 eV at most, and only a higher one for 25. It found one for 1 of the 2 that had none.", "In 14 random cases with no spin in the narrower cells, VASP's r²SCAN+rVV10 gave the saddles' heights over their two ends within 0.008 eV of this program's on average (1.0% of their mean size), and 0.04 eV at worst."], "search": "The learned potential PET-MAD relaxed 56 starts, and then 72 changes to the lowest. The starts brought the free molecule down onto the layer or into a hole in it, or took its poses from the clean face, so a lower form may lie behind a barrier. Another learned potential relaxed the lowest again. DFT relaxed 5 of the proposed structures.", "reaction": "Rh(acac)(cod)(g) → Rh(acac)(cod)*", "its_energy_eV": {"covered": {"rev-vdW-DF2": -2.51, "r²SCAN+rVV10": -2.95, "optB88-vdW": -3.12, "RPBE": 0.29, "range": "3.41 eV, 154% of their mean size (0.61 eV without RPBE)", "signs": "differ, but only by RPBE's"}, "clean": {"rev-vdW-DF2": -2.69, "r²SCAN+rVV10": -3.38, "optB88-vdW": -2.74, "RPBE": 0.5}}, "rise_from_the_clean_face_eV": {"rev-vdW-DF2": 0.17, "r²SCAN+rVV10": 0.42, "optB88-vdW": -0.38, "RPBE": -0.21, "range": "0.80 eV, 271% of their mean size (0.80 eV without RPBE)", "signs": "differ"}, "entrance": "PET-MAD pressed the molecule through the layer onto the slab and lifted it off in several ways, and DFT relaxed only the highest point of the lowest one or two, with the height of its centre held and springs that keep its bonds from stretching far, which can raise it. A point whose layer then moved by over 0.8 Å is passed over, so the easiest way in may be lower. It lay 2.8 Å from the slab, and at -0.58 eV against the free molecule in rev-vdW-DF2. So no clear barrier over the gas was seen, but the potential may hide one further in.", "in_rev-vdW-DF2": {"bonded": "Rh to 2 Rh; C to 1 Rh (×3); O to 1 Rh (×2)", "bonded_on_the_clean_face": "Rh to 2 Rh; C to 1 Rh (×3); O to 1 Rh (×2)", "bonds_to_the_slab_Å": {"Rh1–Rh(s)": [3.03, 3.05], "C6–Rh(s)": [2.17], "O7–Rh(s)": [2.15], "C8–Rh(s)": [2.17], "C10–Rh(s)": [2.15], "O15–Rh(s)": [2.09]}, "own_bonds_Å": {"C2–C6": 1.51, "Rh1–O7": 2.09, "C6–O7": 1.37, "C6–C8": 1.44, "C8–C10": 1.47, "C10–C11": 1.52, "Rh1–O15": 2.12, "C10–O15": 1.39, "Rh1–C16": 2.12, "Rh1–C18": 2.13, "C16–C18": 1.41, "C18–C20": 1.51, "C20–C23": 1.54, "Rh1–C26": 2.14, "C23–C26": 1.52, "Rh1–C28": 2.11, "C26–C28": 1.41, "C28–C30": 1.51, "C16–C33": 1.52, "C30–C33": 1.53}, "bader_charge_e": -0.37, "bader_charges_e": {"Rh1": 0.64, "C2": 0.02, "C6": 0.5, "O7": -1.02, "C8": -0.09, "C10": 0.46, "C11": 0.03, "O15": -1.0, "C16": -0.07, "C18": -0.08, "C20": 0.04, "C23": 0.04, "C26": -0.09, "C28": -0.07, "C30": 0.06, "C33": 0.05}, "work_function_eV": {"the_layer_alone": 4.51, "with_it": 4.12}, "wavenumbers_cm-1": "49 56 76 83 87 98 121 159 169 172 183 188 238 244 249 250 265 269 303 332 347 375 380 388 403 426 455 480 495 499 524 561 567 643 660 689 767 781 792 811 815 823 854 858 867 875 931 942 961 963 981 987 989 995 1001 1049 1050 1076 1139 1140 1157 1168 1188 1191 1214 1223 1241 1260 1284 1299 1317 1335 1339 1345 1346 1379 1386 1390 1409 1414 1416 1417 1420 1445 1452 1466 2749 2873 2873 2885 2887 2899 2903 2926 2934 2948 2950 2953 2977 2987 3007 3017 3019 3023 3024", "to_the_nearest_spectators_Å": ["H24–H(l) 2.35", "H19–H(l) 2.40", "H29–H(l) 2.43"], "structure_Å": "Rh1 0.00 0.00 2.68; C2 -2.08 3.62 2.84; H3 -1.79 3.51 3.90; H4 -1.42 4.39 2.40; H5 -3.12 3.98 2.79; C6 -1.91 2.29 2.14; O7 -0.59 1.92 2.10; C8 -3.03 1.39 2.12; H9 -3.95 1.83 2.53; C10 -3.07 -0.08 2.05; C11 -3.97 -0.78 3.05; H12 -3.53 -0.68 4.07; H13 -4.05 -1.85 2.81; H14 -4.98 -0.34 3.06; O15 -1.84 -0.72 1.93; C16 1.08 0.89 4.28; H17 0.63 1.88 4.39; C18 1.95 0.69 3.19; H19 2.17 1.55 2.54; C20 2.98 -0.42 3.17; H21 3.77 -0.22 3.92; H22 3.50 -0.38 2.18; C23 2.38 -1.83 3.35; H24 2.87 -2.51 2.64; H25 2.61 -2.23 4.36; C26 0.88 -1.90 3.11; H27 0.59 -2.62 2.32; C28 -0.12 -1.60 4.06; H29 -1.10 -2.07 3.89; C30 0.09 -1.09 5.47; H31 -0.87 -0.71 5.84; H32 0.36 -1.93 6.14; C33 1.14 0.03 5.53; H34 2.15 -0.40 5.63; H35 0.97 0.65 6.42; Rh(s) -1.27 -0.34 -0.04; Rh(s) 1.41 -0.28 0.00; Rh(s) -2.66 2.13 0.11; Rh(s) 0.04 2.06 0.04; Rh(s) -3.95 -0.27 0.10; H(l) 5.05 -3.39 2.59; H(l) 4.49 2.15 2.58; H(l) -1.70 -3.99 2.53"}, "run_times": ["a search for a fragment's layers with the learned potential PET-MAD (200 atoms): 8,396 s on 16 vCPUs (Intel Xeon).", "anneals by molecular dynamics, and relaxations with a learned potential, and not DFT (116 atoms): 115 s on one shared H100.", "relaxations with a learned potential, and not DFT, 2 runs (116 to 151 atoms): 1 to 2 s each on one shared H100.", "rev-vdW-DF2 relaxation of a slab in our DFT code, 10 runs (116 to 151 atoms): 98 to 2,855 s each on 16 vCPUs (AMD EPYC, Intel Xeon).", "rev-vdW-DF2 single point on a slab in our DFT code, with a search for lower electronic states, 6 runs (116 to 151 atoms): 76 to 1,416 s each on 16 vCPUs (AMD EPYC, Intel Xeon).", "a search for a fragment's poses with the learned potential PET-MAD (135 atoms): 2,110 s on 16 vCPUs (AMD EPYC).", "a search for a fragment's poses among spectators with the learned potential PET-MAD (151 atoms): 2,596 s on 16 vCPUs (AMD EPYC).", "r²SCAN+rVV10 single point on a slab in our DFT code, with a search for lower electronic states, 4 runs (116 to 151 atoms): 899 to 3,320 s each on 16 vCPUs (Intel Xeon).", "optB88-vdW single point on a slab in our DFT code, with a search for lower electronic states, 4 runs (116 to 151 atoms): 163 to 229 s each on 16 vCPUs (AMD EPYC, Intel Xeon).", "RPBE single point on a slab in our DFT code, with a search for lower electronic states, 4 runs (116 to 151 atoms): 115 to 372 s each on 16 vCPUs (AMD EPYC, Intel Xeon).", "rev-vdW-DF2 force constants of an adsorbate by finite differences in our DFT code, 6 runs (151 atoms): 1,530 to 11,168 s each on 16 vCPUs (AMD EPYC, Intel Xeon).", "rev-vdW-DF2 relaxation with a molecule's height held in our DFT code, with the learned potential PET-MAD choosing the steps (151 atoms): 678 s on 16 vCPUs (Intel Xeon).", "a run of our DFT code that needed more memory (151 atoms): 707 s on 16 vCPUs (Intel Xeon).", "rev-vdW-DF2 single point on a slab in our DFT code, with a search for lower electronic states (151 atoms): 648 s on 32 vCPUs (AMD EPYC)."]}